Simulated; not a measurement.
{"formula": "C14H12CoN2O10", "space_group": "P-1", "property": "orbital make-up of the electronic states", "method": {"name": "r²SCAN+rVV10, with Löwdin's projections of the states", "program": "our DFT code", "known_error": "In our tests on 61 crystals, our DFT code and VASP agreed within 0.05 eV on a centre and 1 point on a share nine times in ten, but another choice of orbitals often changes a share by 10 to 60% of itself, and typically moves a centre by 0.1 eV, or by 0.3 for an early metal's d and 0.7 for a metal's p."}, "notes": ["Our DFT code projects the states on free atoms' orbitals, made orthogonal by Löwdin's method, and our own script averages over energy, so counts and shares are approximate.", "A shell's centre is the mean energy of the middle 80% of its filled states, over all its element's atoms, and its marks are the means around their 10% and 90% points. Its count includes its share of the bonds, so a formally empty shell has one too.", "Energies are from the valence-band top, and states are counted down to −12 eV. A shell may have gaps between its marks, so its centre is a mean and needn't be a level. Weight in a distant band can pull a mark far out, and the centre too.", "The shares of the highest filled and the lowest empty state are means over any states that are degenerate with them. Those within 0.3 eV can differ, since a flatter band nearby can outweigh that state.", "The rest of the states lies in shells that aren't named, such as most elements' outer s, or in no orbital, as between the atoms. Most metals' empty p shells aren't projected on, so their neighbours' counts and shares take in part of that weight.", "The remaining notes are on the crystal's structure and ground state.", "Without a U, the gap in r²SCAN+rVV10 of a compound with moments on an open d shell can be several times too narrow.", "r²SCAN+rVV10 can choose the wrong magnetic order, or give one to a crystal that really has none."], "caution": "Some of these results are doubtful; see the notes after them.", "values": {"filled_shells": {"N 2p": {"electrons_per_atom": 3.3, "centre_eV": -5.45, "lower_mark_eV": -9.3, "upper_mark_eV": -2.9}, "H 1s": {"electrons_per_atom": 0.5, "centre_eV": -7.7, "lower_mark_eV": -10.7, "upper_mark_eV": -4.7}, "Co 3d": {"electrons_per_atom": 7.2, "centre_eV": -1.84, "lower_mark_eV": -4.9, "upper_mark_eV": -0.1}, "C 2p": {"electrons_per_atom": 2.3, "centre_eV": -6.42, "lower_mark_eV": -10.0, "upper_mark_eV": -2.9}, "O 2p": {"electrons_per_atom": 4.7, "centre_eV": -5.14, "lower_mark_eV": -9.2, "upper_mark_eV": -2.4}}, "shares_within_0.3_eV_of_the_valence_band_top_percent": {"Co 3d": 90, "O 2p": 5, "C 2p": 4, "the rest": 1}, "shares_within_0.3_eV_of_the_conduction_band_bottom_percent": {"C 2p": 69, "O 2p": 19, "N 2p": 7, "Co 3d": 1, "the rest": 4}, "shares_of_the_highest_filled_state_percent": {"Co 3d": 87, "C 2p": 6, "O 2p": 6, "the rest": 1}, "shares_of_the_lowest_empty_state_percent": {"C 2p": 66, "O 2p": 18, "N 2p": 10, "H 1s": 1, "the rest": 5}, "other_spins_edge_below_the_valence_band_top_eV": 0.36, "other_spins_edge_above_the_conduction_band_bottom_eV": 0.01, "top_and_bottom_have_opposite_spins": false}, "structure": {"cell": {"a": 4.929, "b": 6.549, "c": 12.089, "alpha": 93.9, "beta": 96.83, "gamma": 112.8}, "sites": [["N", "2i", 0.2278, 0.1294, 0.1641], ["H", "2i", 0.0672, 0.1138, 0.5859], ["H", "2i", 0.2868, 0.3441, 0.8984], ["H", "2i", 0.28, 0.5733, 0.3358], ["H", "2i", 0.3602, 0.5484, 0.5456], ["H", "2i", 0.4342, 0.9129, 0.1937], ["H", "2i", 0.5408, 0.2781, 0.9691], ["Co", "1a", 0, 0, 0], ["C", "2i", 0.0354, 0.6306, 0.8686], ["C", "2i", 0.1835, 0.3082, 0.2048], ["C", "2i", 0.2546, 0.9076, 0.5931], ["C", "2i", 0.3233, 0.4293, 0.309], ["C", "2i", 0.4039, 0.0582, 0.2285], ["C", "2i", 0.4504, 0.8308, 0.6651], ["C", "2i", 0.4859, 0.6395, 0.6258], ["O", "2i", 0.0993, 0.477, 0.831], ["O", "2i", 0.1476, 0.8178, 0.4956], ["O", "2i", 0.1436, 0.7488, 0.9641], ["O", "2i", 0.2062, 0.0733, 0.6402], ["O", "2i", 0.34, 0.223, 0.9252]], "relaxed_in": "r²SCAN+rVV10", "starting_structure": "a measured one from the Crystallography Open Database"}, "ground_state": {"method": "r²SCAN+rVV10", "program": "our DFT code", "energy_above_hull_meV_per_atom": 160, "magnetic_order": "ferromagnetic", "kind_of_order_is_decided_in_this_method": false}, "notes_on_the_results": {"notes": ["What a shell has below the lowest energy that is counted, as in the 2s bands of N, O and F, is left out, so its count can be short. That limit may run through a band here, so the marks and centres of H 1s may depend on it.", "The remaining notes are on the crystal's structure and ground state.", "Its volume ends 7% smaller than in the measured structure from which it began. The calculation leaves out thermal and zero-point expansion.", "The magnetic order is undecided, since the lowest states are too close to rank with confidence."]}, "run_times": {"this_property": ["Our DFT code, r²SCAN+rVV10 single point with density of states (39 atoms, 90 k-points, 600-point k-mesh for the density of states, spin-polarised): 7.2 min on 16 vCPUs (AMD EPYC)."]}}